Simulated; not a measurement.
{"formula": "Ru2MnAl", "space_group": "P4/mmm", "property": "magnetocrystalline anisotropy and orbital moments", "method": {"name": "r²SCAN with spin–orbit coupling, in the projected form, by second variation, summed by tetrahedra", "program": "dft", "known_error": "On 20 ferromagnetic metals in our tests, given their measured structures and orders, it had the measured easy direction for 16 and the anisotropy constant within a factor of two for 10, but another order can reverse its sign. r²SCAN has no unique form for spins that can tilt. On 60 random magnets with small cells, in the DFT code but with smearing, older PAW data and coarser k-meshes, the spin–orbit part in its multicollinear form, which we trust less, differed from the projected form's by a median of 21%, and had the other sign for 6. In the projected form, second variation came within 10% of self-consistent runs for 56 of the 58 of those that had both."}, "notes": ["The anisotropy is for 0 K, and includes the dipolar energy. We haven't tested the orbital moments against measurements.", "The remaining notes are on the crystal's structure and ground state.", "r²SCAN can give a metal moments that are too large, or that the real one lacks, and can choose the wrong order."], "caution": "The crystal's structure or ground state is in some doubt; see the notes after the results.", "values": {"anisotropy_constant_MJ_per_m3": 1.08, "anisotropy_energy_meV_per_magnetic_atom": 0.36, "easy_axis": "c", "hard_axis": "b", "direction_is_clear_of_the_k_point_error": true, "orbital_moments_μB": {"spins along c": {"Ru": 0.025, "Mn": 0.03}, "spins along a": {"Ru": 0.018, "Mn": 0.023}}}, "structure": {"cell": {"a": 2.968, "c": 5.996}, "sites": [["Ru", "2g", 0, 0, 0.2478], ["Mn", "1c", 0.5, 0.5, 0], ["Al", "1d", 0.5, 0.5, 0.5]], "relaxed_in": "r²SCAN", "starting_structure": "a calculated one from the Open Quantum Materials Database"}, "ground_state": {"method": "r²SCAN", "program": "dft", "energy_above_hull_meV_per_atom": 35, "magnetic_order": "antiferromagnetic"}, "notes_on_the_results": {"notes": ["In the calculated order, spins are opposed in 1/4 of the Mn–Mn pairs at 2.97 Å and in half at 4.20 Å. The real crystal's pattern can be another.", "Spin–orbit coupling is added to the collinear state by second variation. In r²SCAN the spin moments within atomic spheres are Ru ±0.12 and 0.00; Mn ±3.12 μB.", "The easiest direction is c. Spins along a cost 0.357 meV per magnetic atom more, and along b, the hardest, 0.376. The barrier between the first two is K = 1.08 MJ/m³, to within about 0.04 from the k-points and how they are summed. The order has less symmetry than the crystal, and this is for the domain whose spins are reversed by the shortest step along b and kept by that along a.", "In meV per magnetic atom, the energy along a less that along c is made of +0.42 from spin–orbit coupling in second variation with smearing, +0.00 from removing the smearing and −0.07 from the dipolar fields between the atoms (without a sample's shape). Half the change in each element's spin–orbit energy is Ru +0.44, Mn −0.02, Al +0.00. That splits what two elements cause together equally between them, and would add up to the first part if second order were exact.", "Orbital moments are means over a site's atoms, projected on orthogonalised (Löwdin) atomic orbitals, in second variation, and positive where parallel to the atom's spin.", "The dipolar part is summed over the spin density of the run without spin–orbit coupling. It leaves out each atom's field on itself, taking an atom to be all the points that lie nearest to it.", "In its projected form, r²SCAN sees the spin density only along the direction that is being tested, so a tilt of the spins away from that direction has no exchange field.", "The finest k-mesh has 2,048 points. The directions' energies are summed on it by tetrahedra, which have no smearing but converge more slowly with the k-mesh. The density, the spin and orbital moments and the elements' shares have a Gaussian smearing of 0.1 eV. The PAW data and the cutoff, of 528 eV, are the defaults of the DFT code.", "The remaining notes are on the crystal's structure and ground state.", "The crystal lies 35 meV per atom above another structure of this formula, one from the Materials Project in space group Fm-3m.", "In its magnetic order, a distortion shifts atoms by up to 0.02 Å, which is averaged out in the structure that is given."]}, "run_times": {"this_property": ["r²SCAN single point (16 atoms, 256 k-points, spin-polarised): 33 s on 8 vCPUs (Intel Xeon).", "NumPy and SciPy, dipolar sum over the spin density: 7 s on 8 vCPUs (Intel Xeon).", "r²SCAN single point with force-theorem magnetic anisotropy, continued from the converged state (16 atoms, 256 k-points, 2,048-point k-mesh for the non-self-consistent bands, spin-polarised): 5.8 min on 8 vCPUs (Intel Xeon).", "Together these used 52 vCPU-minutes."]}}